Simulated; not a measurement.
{"formula": "MgZnO2", "space_group": "R-3m", "property": "pair of antisites", "of": {"defect": "Mg and Zn on each other's sites", "charge": 0}, "method": {"name": "r²SCAN supercell, relaxed in a fixed cell", "program": "dft", "known_error": "It wasn't checked against measurement; in our tests larger cells changed it by up to 0.52 eV, and may change it by more where the two atoms aren't neighbours or leave their sites."}, "notes": ["Two nearby atoms of unlike elements, from among Mg and Zn, were exchanged in a supercell of 96 atoms that repeats every 10.4 Å, and all atoms were relaxed in the fixed cell.", "Only the neutral defect was calculated, though in a crystal with a gap a charged one may cost less.", "The remaining notes are on the crystal's structure and ground state.", "The gap in r²SCAN is typically 20 to 30% too narrow, by our tests."], "values": {"energy_to_exchange_two_nearby_atoms_eV": -0.03}, "structure": {"cell": {"a": 3.001, "c": 14.626}, "sites": [["Mg", "3a", 0, 0, 0], ["Zn", "3b", 0, 0, 0.5], ["O", "6c", 0, 0, 0.2523]], "relaxed_in": "r²SCAN", "starting_structure": "a calculated one from the Alexandria database"}, "ground_state": {"method": "r²SCAN", "program": "dft", "energy_above_hull_meV_per_atom": 50, "magnetic_order": "none"}, "notes_on_the_results": {"notes": ["The pair is Mg–Zn (2.99 Å), whose exchange takes −0.03 eV. Since that is below zero, the crystal is lower with some atoms exchanged than in this order.", "The mean distance to the atoms that were nearest to each site goes from 2.10 to 2.12 Å with Zn on Mg's site (6 O) and from 2.14 to 2.11 Å with Mg on Zn's site (6 O).", "The crystal's gap in r²SCAN is 3.38 eV, and the swap leaves no level deep in it, and no free electrons or holes.", "A learned potential (PET-OMat) gave DFT its first guess, and found no other low minimum by pushing the atoms around this pair, leaving aside any in which it goes back."]}, "run_times": {"this_property": ["The learned potential PET-OMat, relaxations of a supercell with an antisite pair (96 atoms, 1 defect position): 32 s on 16 vCPUs (AMD EPYC).", "r²SCAN relaxation in a fixed cell, 2 runs (96 atoms, 8 k-points, 4 steps): 34 s each on 16 vCPUs (Intel Xeon).", "r²SCAN single point, 3 runs (96 atoms): from 40 s (3×3×3 k-mesh) to 73 s (8 k-points, spin-polarised) on 16 vCPUs, summing to 2.8 min.", "r²SCAN single point, 2 runs (4 atoms): 10 s (192 k-points) and 20 s (648 k-points) on 4 vCPUs (Intel Xeon).", "Together these used 73 vCPU-minutes.", "Its runs, timed or not, include those on the perfect crystal."]}}